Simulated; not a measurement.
{"formula": "Tl3Zn2CrF9", "space_group": "C2/m", "property": "magnetic ground state among collinear orders", "method": {"name": "r²SCAN+U (U = 1 eV on Cr)", "program": "dft", "known_error": "On oxides and halides with a U in our tests, it told rightly whether a magnet has a net moment or is an antiferromagnet in 158 of 184, missed measured ordered moments by 0.3 μB on average, and gave an order to 10 of 11 that really have none. Its competing phases and elements may have used any of our builds. Put on one zero, their energies agreed within 0.13 meV per atom in nine of ten, but about one magnetic run in fifty ended in another state."}, "notes": ["The moments are spins alone, and a site's is that within a sphere whose radius is about 0.4 of its atom's shortest bond.", "The values with spin–orbit coupling rest on a further run, with no atom moved and the spins started along c. All the others leave it out.", "In our tests on five chlorides and bromides, the gap in r²SCAN with a U was up to 1.5 eV too narrow. We have tested no fluoride, whose gap may be several eV too narrow.", "With a U, an order of the d orbitals can distort a crystal far more than it really does."], "caution": "Some of these results are doubtful; see the notes after them.", "values": {"magnetic_order": "ferromagnetic", "kind_of_order_is_decided_in_this_method": false, "net_moment_μB_per_formula_unit": 4.0, "magnetisation_T": 0.22, "site_moments_μB": {"Cr": 3.14}, "with_spin_orbit": {"sizes_of_spin_moments_μB": {"Cr": 3.14}, "net_spin_moment_μB_per_formula_unit": 4.0}, "without_it_on_the_same_k_points": {"sizes_of_spin_moments_μB": {"Cr": 3.14}, "net_spin_moment_μB_per_formula_unit": 4.0}, "list_of_orders": [{"order": "spins opposed in none of the Cr–Cr pairs at 5.78 Å, none at 5.93 Å and all at 7.23 Å", "energy_meV_per_magnetic_atom": -0.2}, {"order": "parallel spins", "energy_meV_per_magnetic_atom": 0}, {"order": "spins opposed in all of the Cr–Cr pairs at 5.78 Å, half at 5.93 Å and all at 7.23 Å", "energy_meV_per_magnetic_atom": 0.6}, {"order": "spins opposed in all of the Cr–Cr pairs at 5.78 Å, half at 5.93 Å and none at 7.23 Å", "energy_meV_per_magnetic_atom": 0.8}]}, "structure": {"cell": {"a": 10.36, "b": 5.781, "c": 7.232, "beta": 92.95}, "sites": [["Tl", "2a", 0, 0, 0], ["Tl", "4i", 0.3284, 0, 0.6673], ["Zn", "4i", 0.3378, 0, 0.1616], ["Cr", "2c", 0, 0, 0.5], ["F", "2b", 0, 0.5, 0], ["F", "4e", 0.25, 0.25, 0], ["F", "4i", 0.1879, 0, 0.3233], ["F", "8j", 0.0743, 0.2472, 0.6702]], "relaxed_in": "r²SCAN+U (U = 1 eV on Cr)", "starting_structure": "a calculated one from the Alexandria database"}, "ground_state": {"method": "r²SCAN+U", "program": "dft", "energy_above_hull_meV_per_atom": 27}, "notes_on_the_results": {"notes": ["By their coarse meshes of k-points, the list's energies can be several meV off.", "The crystal's relaxation began in space group P-3m1 with 15 atoms in the primitive cell, and didn't keep that symmetry.", "The magnetic order is undecided, since the lowest states are too close to rank with confidence. One of them has opposed spins and no net moment, and the values are for another.", "No state is clearly lower than this one, of those found from six collinear starts. The list's distances and energies, per Cr, are from rougher runs with fewer k-points, on the structure relaxed from parallel spins. With the full k-points, and relaxed only where that promised a gain, the best other state lies 0.2 meV per Cr lower. That is so slight that parallel spins are shown by convention. The gap depends on the order: in r²SCAN+U and on the same k-points, another state, with opposed spins and no net moment, has a gap that is 0.08 eV wider. In the rougher runs, an opposed order at +0.9 meV per Cr has a gap in r²SCAN+U that is 0.20 eV wider than parallel spins'. The list leaves out further states, from +0.9 up.", "The electrons with a U may settle in several states, and this is the lowest that a search found in this cell. The orbitals with a U have less symmetry than the starting structure, and the atoms were free to follow. A run that starts from free atoms' orbitals, with high parallel spins, ends instead in a metal. That lies 13 meV per atom above the lowest state that a search of the orbitals finds, with both on a starting guess that a learned potential had relaxed and DFT hadn't."]}}